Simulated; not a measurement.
{"material": "amorphous Al₃₁Ti₂₄B₂₃Si₂₂ oxide", "family": "silicate glasses and oxynitrides", "design": {"base": "Si", "second": "Al", "second_percent": 31, "third": "B", "third_percent": 23, "fourth": "Ti", "fourth_percent": 24, "nitrogen": 0}, "nominal_atomic_percent": {"Al": 11.36, "B": 8.42, "O": 63.37, "Si": 8.06, "Ti": 8.79}, "method": "One cell of this glass, which learned potentials quenched from the melt and DFT then relaxed. One cell's values scatter about the glass's. Springs kept the hot anions from pairing. So fast a quench leaves more disorder than a real glass has, and the composition may really crystallise or unmix. VASP then calculated the cells in r²SCAN+rVV10 at one k-point, without spin. A cell counts as relaxed if no force is over 0.15 eV/Å. A learned potential proposes how the ions follow a strain or a field, and directions in which it slides are pinned. That can leave one cell's modulus a fifth too high. The moduli are Voigt's averages, an upper bound. Neighbours are counted within 1.32 times the cation's usual distance to its three nearest anions, and their means are over the cations. The mean bond length averages each kind of bond's median. The formation energy is from the elements' crystals and molecules, whose runs had their own cutoff and k-meshes, with no correction. The electrons' responses are plain r²SCAN's. The spectrum is of independent electrons on a finer mesh, with the empty bands raised by HSE06's shift. Tauc's line is fitted where α is 30,000 to 200,000 per cm, and no gap is given where it ends well below the cells' lowest transitions. The index is at 633 nm, from ε∞ in a finite field, with that spectrum's dispersion.", "check_against_measurements": {"summary": "Against measurements on dense films and bulk glasses of oxides and oxynitrides, this method's mean error, and its root-mean-square error in a change, were: density 1% low and 5% (45 cases); Young's modulus 18% low and 21% (29 cases); index 1% high and 3% (34 cases); dielectric constant κ 3% low and 37% (76 cases); Tauc gap 13% low and 23% (31 cases, and 1 with no value). Over amorphous materials of all sorts, they were 1% high and 2% for 50 bond lengths, and 1% high and 13% for 53 coordination numbers. No formation energy or thermal conductivity was compared.", "properties": {"density": {"bar": "met", "least_change_taken_as_resolved": "12%"}, "Young's modulus": {"bar": "missed, with an error in a change of 21% (23% among films), against a bar of 11% and 64% for predicting no change", "least_change_taken_as_resolved": "26%"}, "refractive index": {"bar": "missed, with an error in a change of 4.1% among films, against a bar of 3.5% and 19% for predicting no change", "least_change_taken_as_resolved": "7%"}, "dielectric constant κ": {"bar": "missed, with an error in a change of 37% (45% among films), against a bar of 15% and 90% for predicting no change", "least_change_taken_as_resolved": "45%"}, "Tauc gap": {"bar": "missed, with an error in a change of 23%, against a bar of 9% and 39% for predicting no change", "least_change_taken_as_resolved": "26%"}, "mean bond length": {"bar": "missed, with an error in a change of 2.7% among films, against a bar of 2% and 22% for predicting no change", "least_change_taken_as_resolved": "4%"}, "mean coordination number": {"bar": "missed, with an error in a change of 13% (15% among films), against a bar of 10% and 69% for predicting no change", "least_change_taken_as_resolved": "17%"}}}, "atoms_in_the_cell": {"Al": 12, "B": 8, "O": 64, "Si": 8, "Ti": 9}, "density_g_per_cm3": 2.688, "youngs_modulus_gpa": 83.706, "mean_coordination": 4.189, "mean_bond_length_angstrom": 1.727, "formation_energy_ev_per_atom": -2.996, "static_dielectric_constant": 7.417, "refractive_index": 1.715, "tauc_gap_ev": 4.645, "bulk_modulus_gpa": 63.09, "shear_modulus_gpa": 32.727, "electronic_dielectric_constant": 2.861, "hse06_gap_between_levels_at_gamma_ev": 3.603, "failures": [], "structure_from_the_learned_potential": {"cubic_cell_side_angstrom": 10.881, "positions_angstrom": {"Al": [[1.695, 6.149, 6.857], [7.793, 1.952, 0.555], [8.381, 1.136, 8.268], [9.435, 4.052, 2.489], [8.56, 10.398, 10.709], [9.825, 3.104, 10.314], [2.996, 1.923, 7.672], [5.738, 7.567, 5.078], [7.928, 6.156, 3.674], [9.573, 6.699, 6.53], [5.874, 4.911, 5.844], [7.453, 9.555, 2.239]], "B": [[2.521, 6.435, 9.799], [2.976, 7.812, 0.895], [6.991, 6.946, 7.67], [1.241, 10.607, 8.474], [7.87, 3.256, 4.775], [1.13, 4.515, 3.428], [5.709, 1.269, 7.93], [3.158, 4.51, 4.905]], "O": [[2.738, 2.688, 1.162], [4.491, 4.074, 4.916], [8.618, 10.855, 6.636], [5.814, 0.036, 7.394], [7.076, 4.723, 9.576], [2.38, 4.07, 3.861], [2.248, 3.205, 8.591], [6.255, 6.043, 4.344], [8.158, 4.048, 3.7], [4.103, 7.777, 4.558], [7.793, 7.764, 2.748], [2.284, 7.86, 6.385], [4.562, 1.806, 8.459], [0.86, 5.856, 3.567], [5.246, 4.366, 7.55], [4.371, 8.754, 7.957], [4.069, 0.666, 1.191], [3.219, 7.367, 10.491], [0.223, 3.714, 2.847], [4.201, 3.836, 10.364], [1.648, 0.385, 9.695], [1.747, 9.254, 8.509], [2.898, 1.262, 3.521], [0.082, 5.883, 7.059], [1.91, 0.561, 7.394], [8.988, 3.144, 1.063], [0.033, 10.66, 5.675], [8.715, 1.824, 9.894], [10.673, 10.539, 8.234], [8.223, 6.21, 7.825], [1.336, 0.497, 1.47], [6.231, 2.444, 10.87], [2.532, 6.72, 8.423], [5.712, 9.613, 2.114], [9.75, 8.402, 6.826], [7.732, 10.486, 9.138], [6.802, 2.071, 8.096], [8.926, 6.383, 5.026], [6.824, 7.95, 8.536], [5.103, 2.85, 2.616], [6.454, 9.096, 5.444], [2.817, 10.085, 5.154], [1.87, 5.365, 10.297], [9.6, 2.17, 7.413], [0.533, 2.446, 10.668], [8.282, 8.947, 0.728], [6.117, 6.618, 6.675], [2.357, 6.985, 1.756], [5.704, 1.091, 4.742], [3.282, 1.968, 5.924], [1.51, 8.302, 3.879], [8.933, 5.691, 2.174], [10.75, 7.719, 1.833], [7.96, 10.385, 3.732], [8.753, 6.652, 10.469], [9.724, 4.515, 9.381], [10.21, 10.804, 0.038], [2.765, 5.231, 5.939], [7.689, 0.368, 1.159], [8.461, 1.996, 4.789], [5.25, 9.902, 10.342], [3.348, 9.077, 1.202], [0.634, 2.126, 5.177], [7.067, 3.666, 5.752]], "Si": [[2.747, 8.522, 4.885], [0.647, 0.753, 0.004], [2.861, 8.342, 7.899], [4.688, 9.972, 0.982], [8.488, 5.523, 9.378], [10.034, 9.926, 6.873], [1.088, 7.225, 2.755], [2.649, 1.24, 1.941]], "Ti": [[7.127, 10.707, 5.199], [4.44, 2.193, 4.341], [4.722, 2.615, 0.936], [9.033, 7.329, 1.29], [5.729, 3.618, 9.011], [2.263, 3.595, 10.283], [9.92, 1.552, 5.81], [1.837, 0.745, 5.433], [5.968, 9.55, 8.707]]}}, "structure_relaxed_by_dft": {"cubic_cell_side_angstrom": 10.888, "positions_angstrom": {"Al": [[1.687, 6.144, 6.863], [7.792, 1.957, 0.549], [8.377, 1.137, 8.273], [9.423, 4.059, 2.481], [8.579, 10.408, 10.707], [9.832, 3.098, 10.315], [3.01, 1.926, 7.684], [5.74, 7.563, 5.093], [7.914, 6.155, 3.665], [9.563, 6.692, 6.532], [5.866, 4.913, 5.839], [7.463, 9.578, 2.229]], "B": [[2.516, 6.438, 9.806], [2.971, 7.834, 0.885], [6.991, 6.946, 7.679], [1.262, 10.605, 8.493], [7.869, 3.265, 4.771], [1.12, 4.511, 3.421], [5.716, 1.274, 7.948], [3.147, 4.501, 4.909]], "O": [[2.758, 2.712, 1.159], [4.486, 4.07, 4.918], [8.633, 10.866, 6.643], [5.815, 0.033, 7.413], [7.061, 4.732, 9.586], [2.369, 4.065, 3.861], [2.247, 3.207, 8.587], [6.241, 6.042, 4.337], [8.141, 4.054, 3.686], [4.11, 7.787, 4.573], [7.785, 7.776, 2.74], [2.274, 7.858, 6.387], [4.567, 1.809, 8.483], [0.863, 5.859, 3.552], [5.237, 4.375, 7.542], [4.393, 8.731, 7.933], [4.076, 0.685, 1.181], [3.216, 7.381, 10.487], [0.204, 3.713, 2.84], [4.194, 3.846, 10.344], [1.662, 0.386, 9.716], [1.787, 9.26, 8.53], [2.936, 1.278, 3.528], [0.068, 5.87, 7.044], [1.922, 0.563, 7.409], [8.983, 3.158, 1.045], [0.052, 10.665, 5.691], [8.722, 1.812, 9.902], [10.7, 10.513, 8.248], [8.231, 6.211, 7.833], [1.353, 0.522, 1.484], [6.227, 2.444, 10.87], [2.52, 6.716, 8.425], [5.722, 9.64, 2.1], [9.743, 8.4, 6.816], [7.747, 10.493, 9.137], [6.81, 2.079, 8.102], [8.878, 6.39, 5.042], [6.827, 7.946, 8.552], [5.122, 2.832, 2.63], [6.476, 9.081, 5.47], [2.834, 10.095, 5.164], [1.861, 5.372, 10.311], [9.628, 2.157, 7.438], [0.537, 2.448, 10.676], [8.276, 8.958, 0.715], [6.121, 6.614, 6.679], [2.338, 7.014, 1.746], [5.743, 1.087, 4.772], [3.308, 1.959, 5.941], [1.511, 8.306, 3.89], [8.93, 5.703, 2.178], [10.732, 7.744, 1.853], [7.965, 10.397, 3.738], [8.761, 6.648, 10.476], [9.714, 4.503, 9.377], [10.232, 10.804, 0.048], [2.752, 5.221, 5.947], [7.716, 0.374, 1.163], [8.508, 2.027, 4.801], [5.255, 9.93, 10.336], [3.355, 9.097, 1.193], [0.664, 2.128, 5.194], [7.047, 3.655, 5.741]], "Si": [[2.748, 8.527, 4.897], [0.656, 0.759, 0.018], [2.876, 8.332, 7.898], [4.689, 10.0, 0.971], [8.483, 5.52, 9.382], [10.044, 9.925, 6.883], [1.077, 7.241, 2.756], [2.67, 1.265, 1.947]], "Ti": [[7.135, 10.695, 5.214], [4.472, 2.188, 4.363], [4.74, 2.658, 0.945], [9.023, 7.343, 1.29], [5.708, 3.634, 9.011], [2.265, 3.605, 10.278], [9.949, 1.562, 5.826], [1.851, 0.739, 5.458], [5.968, 9.545, 8.709]]}}, "run_times": ["melt and quench on the learned potential PET-MAD-S 1.6 (with VASP's single points, to correct its pressure), 6 runs (98 to 101 atoms): 3,127 to 8,414 s each on 4 vCPUs (AMD EPYC, Intel Xeon).", "r²SCAN+rVV10 relaxation in VASP, 6 runs (98 to 101 atoms): 250 to 915 s each on 16 vCPUs (AMD EPYC, Intel Xeon).", "r²SCAN response to a field in VASP, 4 runs (101 atoms): 1,284 to 1,816 s each on 16 vCPUs (AMD EPYC, Intel Xeon).", "r²SCAN+rVV10 force constants in VASP, 4 runs (101 atoms): 662 to 830 s each on 16 vCPUs (AMD EPYC, Intel Xeon).", "r²SCAN+rVV10 elastic constants in VASP, 6 runs (98 to 101 atoms): 729 to 1,459 s each on 16 vCPUs (AMD EPYC, Intel Xeon).", "HSE06 levels in VASP, 4 runs (101 atoms): 111 to 192 s each on 16 vCPUs (AMD EPYC, Intel Xeon).", "r²SCAN optical spectrum in VASP, 4 runs (101 atoms): 389 to 583 s each on 16 vCPUs (AMD EPYC, Intel Xeon).", "r²SCAN response to a field in VASP (again, by damped steps, as the Born charges had missed their sum rule), 2 runs (101 atoms): 2,358 to 2,513 s each on 16 vCPUs (AMD EPYC)."]}